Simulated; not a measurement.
{"material": "Mg2Hg", "space_group": "Pnma (62)", "method": "Plane-wave PAW DFT in our DFT code, on a perfect, fully ordered crystal, which may really be disordered, or stable only at another pressure or temperature. The main method, r²SCAN, relaxed it at 0 K within its space group, and searched its primitive cell for a lower electronic or magnetic state. Its Fermi surface is in r²SCAN, PBEsol, LAK (the meta-GGA of Lebeda, Aschebrock and Kümmel), HSE06 and r²SCAN with spin–orbit coupling, all from that structure and any moments, with no further search. Spin–orbit coupling is left out unless it's named. The interpolated bands were cut into sheets at a row of energies, for a thermal mean at 295 K, and Chambers's formula was summed over the electrons' semiclassical orbits on them, without magnetic breakdown. Except in any section on phonons, the scattering isn't calculated. Every state is assumed to have either the same mean free path λ or the same relaxation time, whose size then cancels from the weak-field Hall coefficient. In r²SCAN, PBEsol, LAK, HSE06 and r²SCAN with spin–orbit coupling the sheets are the program's coarser ones, since the run with the usual ones failed. The Hall tensors for assumed scattering in r²SCAN, PBEsol, LAK, HSE06 and r²SCAN with spin–orbit coupling, at 295 K, and any bands' parts of them, come instead from further runs, in which our own code summed the weak-field limit of Chambers's formula over the sheets' triangles, with no orbits. Those sheets were cut at the usual accuracy, though in r²SCAN, PBEsol, LAK, HSE06 and r²SCAN with spin–orbit coupling without the program's optional refinement.", "definitions": "The Hall tensor R is that of E = (R B) × J, and is negative for electrons. Its mean is a third of its trace. The Hall density is 1/|eR|, from that mean, and counts the carriers only for a single round pocket. ρλ is the resistivity times an equal path, and its mean is that of the mean conductivity. The Hall mobility is the size of the mean R over the mean resistivity, so in an anisotropic metal it mixes directions. It's left out where the anisotropy is extreme, or puts it above the mobility for every choice of axes. The ballistic conductance is per area of the named plane. x lies along a, y in the plane of a and b, and z at right angles to both.", "tests": "Our tests, as shares of a Hall tensor's largest component (or of 0.5e-10 m³/C, if that is more), for assumed scattering: in the main method, finer meshes and sheets moved about 4,000 metals' tensors at 0 K by a median 0.3%, about one in 100 by over 10%, and the worst by 56%. Our own sum over the triangles stands in for the orbits where the usual sheets failed, where ρλ differs over tenfold between directions, or where the tensors at 0 and 295 K lie very far apart. In PBEsol, VASP with BoltzTraP2 repeated 131 cells of up to 8 atoms within a median 2.5% for equal paths and 5% for equal times, though a tenth were over about 20% off, and the worst 73%. The finer settings moved the mean transverse magnetoresistance at 100 T nm by a median 0.3% of itself and up to 20%, where it's over 0.001%. HSE06's k-mesh is twice as coarse as the others', and neither it nor the phonons' meshes were tested.", "lab_check": "Our Hall coefficients missed their lab check, which was fixed beforehand for equal paths. In 15 nonmagnetic compounds at room temperature, two of them silicides and none an aluminide, the main method's differed from the measured ones by a median 59%, with one sign wrong, and 5 of 14 elements' signs were wrong too. For equal times the compounds' differed by 57%, with no sign wrong. With the phonons' own scattering they differed by 39%, with no sign wrong, in the 14 that gave a value. Most of the measurements are of films or were read off figures, and three doubtful ones were left out. Other studies of three of our worst misses, which we looked for only afterwards, differ from those used by up to tenfold and lie nearer to ours, so these figures may overstate our errors up to twofold.", "series": ["The Hg–Mg system: Hall coefficients", "Crystals in Pnma with 4+4 Mg and 4 X in the primitive cell: Hall coefficients"], "doubts": ["Some of these results are doubtful; see the notes after them."], "with_the_phonons'_scattering": "Its phonons weren't calculated, so its stability is unchecked too.", "Hall_coefficient_at_295_K_for_assumed_scattering_1e-10_m3_C": {"r²SCAN": {"equal_mean_free_paths": {"field along a": 0.7, "field along b": -2.35, "field along c": 0.387, "mean": -0.419}, "equal_relaxation_times": {"field along a": 2.0, "field along b": 0.075, "field along c": 2.23, "mean": 1.44}}, "PBEsol": {"equal_mean_free_paths": {"field along a": 0.388, "field along b": -2.25, "field along c": 0.614, "mean": -0.417}, "equal_relaxation_times": {"field along a": 1.69, "field along b": -0.243, "field along c": 1.92, "mean": 1.12}}, "LAK": {"equal_mean_free_paths": {"field along a": 0.691, "field along b": -2.27, "field along c": 0.544, "mean": -0.344}, "equal_relaxation_times": {"field along a": 2.07, "field along b": 0.193, "field along c": 2.33, "mean": 1.53}}, "HSE06": {"equal_mean_free_paths": {"field along a": 0.646, "field along b": -2.69, "field along c": 0.566, "mean": -0.491}, "equal_relaxation_times": {"field along a": 2.01, "field along b": -0.232, "field along c": 2.1, "mean": 1.29}}, "r²SCAN with spin–orbit coupling": {"equal_mean_free_paths": {"field along a": 0.855, "field along b": -3.5, "field along c": 0.759, "mean": -0.63}, "equal_relaxation_times": {"field along a": 1.62, "field along b": -1.28, "field along c": 2.13, "mean": 0.824}}}, "its_mean_for_equal_paths": {"sign": "All 5 methods with a value have it negative, though they share that assumption.", "range_across_methods_1e-10_m3_C": 0.286, "as_percent_of_their_mean_size": 62.0, "equal_times_give_the_opposite_sign_in": ["r²SCAN", "PBEsol", "LAK", "HSE06", "r²SCAN with spin–orbit coupling"]}, "by_band_in_r²SCAN_for_equal_paths": {"about": "The bands near the Fermi level, upwards in energy, but for those with next to no part. Two that a screw axis sticks together on a face of the zone count as one.", "bands": [{"percent_of_the_conductivity": 0.0, "part_of_the_mean_Hall_coefficient_1e-10_m3_C": 0.017}, {"percent_of_the_conductivity": 10.7, "part_of_the_mean_Hall_coefficient_1e-10_m3_C": 1.48}, {"percent_of_the_conductivity": 35.1, "part_of_the_mean_Hall_coefficient_1e-10_m3_C": 1.34}, {"percent_of_the_conductivity": 54.1, "part_of_the_mean_Hall_coefficient_1e-10_m3_C": -3.19}, {"percent_of_the_conductivity": 0.1, "part_of_the_mean_Hall_coefficient_1e-10_m3_C": -0.068}]}, "magnetoresistance": {"about": "The rise of the resistivity in a field, in % and to no finer than 0.001, for equal paths. It depends only on the field times the path. A mean is over fields and currents along x, y and z. These values have no lab check.", "transverse_mean": {"r²SCAN": {"100 T nm": 4.8, "1000 T nm": 86.0}, "PBEsol": {"100 T nm": 5.1, "1000 T nm": 89.0}, "LAK": {"100 T nm": 4.8, "1000 T nm": 86.0}, "HSE06": {"100 T nm": 5.0, "1000 T nm": 88.0}, "r²SCAN with spin–orbit coupling": {"100 T nm": 4.7, "1000 T nm": 96.0}}, "longitudinal_mean": {"r²SCAN": {"100 T nm": 2.7, "1000 T nm": 37.0}, "PBEsol": {"100 T nm": 2.9, "1000 T nm": 41.0}, "LAK": {"100 T nm": 2.7, "1000 T nm": 38.0}, "HSE06": {"100 T nm": 2.7, "1000 T nm": 38.0}, "r²SCAN with spin–orbit coupling": {"100 T nm": 2.0, "1000 T nm": 28.0}}, "in_r²SCAN_at_100_T_nm": {"field along x": {"current along x": 2.9, "current along y": 3.8, "current along z": 4.3}, "field along y": {"current along x": 5.7, "current along y": 2.2, "current along z": 4.7}, "field along z": {"current along x": 6.2, "current along y": 4.0, "current along z": 3.1}}}, "Fermi_surface": {"r²SCAN": {"rho_lambda_1e-16_ohm_m2": {"along a": 12.7, "along b": 12.8, "along c": 12.6, "mean": 12.7}, "mean_speed_1e5_m_s": 10.5, "ballistic_conductance_1e15_S_m2": {"(001)": 0.593, "(100)": 0.583, "(010)": 0.556, "(110)": 0.606, "(101)": 0.58, "(011)": 0.584, "(111)": 0.598}}, "PBEsol": {"rho_lambda_1e-16_ohm_m2": {"along a": 12.1, "along b": 12.1, "along c": 12.0, "mean": 12.1}, "mean_speed_1e5_m_s": 10.0, "ballistic_conductance_1e15_S_m2": {"(001)": 0.622, "(100)": 0.613, "(010)": 0.592, "(110)": 0.637, "(101)": 0.61, "(011)": 0.617, "(111)": 0.63}}, "LAK": {"rho_lambda_1e-16_ohm_m2": {"along a": 12.7, "along b": 12.8, "along c": 12.2, "mean": 12.6}, "mean_speed_1e5_m_s": 10.8, "ballistic_conductance_1e15_S_m2": {"(001)": 0.606, "(100)": 0.587, "(010)": 0.562, "(110)": 0.608, "(101)": 0.585, "(011)": 0.59, "(111)": 0.603}}, "HSE06": {"rho_lambda_1e-16_ohm_m2": {"along a": 12.6, "along b": 12.7, "along c": 12.8, "mean": 12.7}, "mean_speed_1e5_m_s": 11.3, "ballistic_conductance_1e15_S_m2": {"(001)": 0.586, "(100)": 0.584, "(010)": 0.557, "(110)": 0.611, "(101)": 0.583, "(011)": 0.586, "(111)": 0.601}}, "r²SCAN with spin–orbit coupling": {"rho_lambda_1e-16_ohm_m2": {"along a": 14.3, "along b": 14.1, "along c": 14.2, "mean": 14.2}, "mean_speed_1e5_m_s": 9.58, "ballistic_conductance_1e15_S_m2": {"(001)": 0.525, "(100)": 0.514, "(010)": 0.498, "(110)": 0.545, "(101)": 0.517, "(011)": 0.527, "(111)": 0.537}}}, "at_0_K": {"Hall_coefficient_1e-10_m3_C": {"r²SCAN": {"equal_mean_free_paths": {"field along a": 0.524, "field along b": -2.45, "field along c": 0.371, "mean": -0.52}, "equal_relaxation_times": {"field along a": 2.05, "field along b": 0.094, "field along c": 2.24, "mean": 1.46}}}, "largest_change_of_a_component_with_finer_meshes_and_sheets_in_r²SCAN": {"equal_mean_free_paths": {"1e-10_m3_C": 0.007, "percent_of_the_largest_component": 0.3}, "equal_relaxation_times": {"1e-10_m3_C": 0.01, "percent_of_the_largest_component": 0.4}}}, "copper_calculated_likewise": {"Hall_coefficient_at_295_K_1e-10_m3_C": {"with_the_phonons'_scattering": {"r²SCAN": -0.399, "PBEsol": -0.389, "RPBE": -0.477}, "equal_mean_free_paths": {"r²SCAN": -0.357, "PBEsol": -0.358, "LAK": -0.35, "HSE06": -0.375}, "equal_relaxation_times": {"r²SCAN": -0.452, "PBEsol": -0.453, "LAK": -0.444, "HSE06": -0.472}}, "transverse_magnetoresistance_at_100_T_nm_percent": {"r²SCAN": 0.027, "PBEsol": 0.027, "LAK": 0.027, "HSE06": 0.028}}, "structure_in_r²SCAN": {"conventional_cell": {"lengths_A": [6.1659, 4.6287, 8.7775], "angles_deg": [90.0, 90.0, 90.0]}, "primitive_vectors_A": [[6.1659, 0.0, 0.0], [0.0, 4.6287, 0.0], [0.0, 0.0, 8.7775]], "fractional_sites": [["Mg", 0.0436, 0.25, 0.2092], ["Mg", 0.4564, 0.75, 0.7092], ["Mg", 0.9564, 0.75, 0.7908], ["Mg", 0.5436, 0.25, 0.2908], ["Mg", 0.178, 0.25, 0.5594], ["Mg", 0.322, 0.75, 0.0594], ["Mg", 0.822, 0.75, 0.4406], ["Mg", 0.678, 0.25, 0.9406], ["Hg", 0.2167, 0.25, 0.883], ["Hg", 0.2833, 0.75, 0.383], ["Hg", 0.7833, 0.75, 0.117], ["Hg", 0.7167, 0.25, 0.617]]}, "notes_on_the_results": {"doubts": ["The mean Hall coefficient's sign depends on the scattering: r²SCAN's for equal paths is the opposite of that for equal times, and so may be wrong.", "In r²SCAN its bands' parts of the mean Hall coefficient for equal paths nearly cancel, so unequal scattering could change even its sign."]}, "run_times": ["r²SCAN relaxation of the crystal, with a search for lower electronic states, in our DFT code (12 atoms): 96 s on 32 vCPUs (AMD EPYC).", "r²SCAN Fermi sheets at 295 K, with their orbits in a magnetic field, in our DFT code, in which at least one calculation stopped for want of memory: 136 s on 16 vCPUs (Intel Xeon).", "r²SCAN Fermi sheets at 295 K, with their orbits in a magnetic field, in our DFT code (12 atoms): 242 s on 16 vCPUs (Intel Xeon).", "r²SCAN Fermi sheets at 0 K, with their orbits in a magnetic field, in our DFT code, 2 runs (12 atoms): 64 to 115 s each on 16 vCPUs (AMD EPYC).", "PBEsol Fermi sheets at 295 K, with their orbits in a magnetic field, in our DFT code, in which at least one calculation stopped for want of memory: 157 s on 16 vCPUs (Intel Xeon).", "PBEsol Fermi sheets at 295 K, with their orbits in a magnetic field, in our DFT code (12 atoms): 302 s on 16 vCPUs (AMD EPYC 9755).", "LAK Fermi sheets at 295 K, with their orbits in a magnetic field, in our DFT code, in which at least one calculation stopped for want of memory: 118 s on 16 vCPUs (Intel Xeon).", "LAK Fermi sheets at 295 K, with their orbits in a magnetic field, in our DFT code (12 atoms): 137 s on 16 vCPUs (AMD EPYC).", "HSE06 Fermi sheets at 295 K, with their orbits in a magnetic field, in our DFT code, in which at least one calculation stopped for want of memory: 219 s on 16 vCPUs (Intel Xeon).", "HSE06 Fermi sheets at 295 K, with their orbits in a magnetic field, in our DFT code (12 atoms): 149 s on 16 vCPUs (AMD EPYC).", "r²SCAN with spin–orbit coupling Fermi sheets at 295 K, with their orbits in a magnetic field, in our DFT code, in which at least one calculation stopped for want of memory: 367 s on 16 vCPUs (Intel Xeon).", "r²SCAN with spin–orbit coupling Fermi sheets at 295 K, with their orbits in a magnetic field, in our DFT code (12 atoms): 354 s on 16 vCPUs (Intel Xeon).", "r²SCAN Fermi sheets at 295 K, for the sum over their triangles, in our DFT code (12 atoms): 115 s on 16 vCPUs (Intel Xeon).", "PBEsol Fermi sheets at 295 K, for the sum over their triangles, in our DFT code (12 atoms): 99 s on 16 vCPUs (AMD EPYC).", "LAK Fermi sheets at 295 K, for the sum over their triangles, in our DFT code (12 atoms): 116 s on 16 vCPUs (AMD EPYC).", "HSE06 Fermi sheets at 295 K, for the sum over their triangles, in our DFT code (12 atoms): 176 s on 16 vCPUs (AMD EPYC).", "r²SCAN with spin–orbit coupling Fermi sheets at 295 K, for the sum over their triangles, in our DFT code, in which at least one calculation stopped for want of memory: 197 s on 16 vCPUs (AMD EPYC).", "r²SCAN with spin–orbit coupling Fermi sheets at 295 K, for the sum over their triangles, in our DFT code (12 atoms): 80 s on 32 vCPUs (AMD EPYC)."]}